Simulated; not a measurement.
{"formula": "Sr6Ta2O11", "space_group": "P1", "property": "large polarons", "method": {"name": "r²SCAN, by Fröhlich's model and Feynman's solution of it, from the band masses, the Born charges and the vibrations at Γ", "program": "dft", "known_error": "In our tests on six simple semiconductors and halides, the electrons' coupling lay within 20% of the value that follows from measurements in five (listed by Devreese, arXiv:cond-mat/0004497) and was half of it in CuCl (whose measured phonon we took from memory), and holes, edges of d or f bands and compounds of Pb, Bi or Po weren't tested."}, "notes": ["Spin–orbit coupling is left out. Where an edge is made of the levels of Ta, other than s levels, it can change that carrier's mass severalfold, and the other values change with the mass.", "Masses are in electron masses, at the polar phonons' energy from each band edge, and α is the Fröhlich coupling. The model leaves out short-range forces, which can trap a carrier whatever its α.", "Here k is in the reciprocal vectors of the cell that is given.", "The remaining notes are on the crystal's structure and ground state.", "In a wide-gap oxide of Ti, V, Nb, Ta, Mo or W, the gap in r²SCAN is typically 0 to 15% below the measured edge of absorption, by our tests."], "caution": "Some of these results are doubtful; see the notes after them.", "structure": {"cell": {"a": 5.954, "b": 5.966, "c": 19.298, "alpha": 81.73, "beta": 82.44, "gamma": 60.07}, "sites": [["Sr", "1a", 0, 0, 0], ["Sr", "1a", 0.0256, 0.0806, 0.8167], ["Sr", "1a", 0.1771, 0.2619, 0.4031], ["Sr", "1a", 0.227, 0.3584, 0.2198], ["Sr", "1a", 0.3083, 0.3153, 0.031], ["Sr", "1a", 0.3883, 0.4431, 0.6894], ["Sr", "1a", 0.4731, 0.588, 0.5004], ["Sr", "1a", 0.5251, 0.634, 0.318], ["Sr", "1a", 0.6629, 0.7177, 0.9021], ["Sr", "1a", 0.6915, 0.7953, 0.7196], ["Sr", "1a", 0.8275, 0.8898, 0.53], ["Sr", "1a", 0.8763, 0.0434, 0.1891], ["Ta", "1a", 0.0281, 0.2448, 0.6099], ["Ta", "1a", 0.3413, 0.3997, 0.8602], ["Ta", "1a", 0.6735, 0.6795, 0.1099], ["Ta", "1a", 0.8482, 0.9567, 0.3596], ["O", "1a", 0.004, 0.6796, 0.1099], ["O", "1a", 0.0535, 0.5185, 0.796], ["O", "1a", 0.0815, 0.0699, 0.2971], ["O", "1a", 0.0965, 0.6712, 0.9241], ["O", "1a", 0.1481, 0.7036, 0.4169], ["O", "1a", 0.1602, 0.061, 0.5296], ["O", "1a", 0.1858, 0.4721, 0.5815], ["O", "1a", 0.2167, 0.1076, 0.6906], ["O", "1a", 0.2324, 0.1551, 0.9129], ["O", "1a", 0.4445, 0.6447, 0.8031], ["O", "1a", 0.4839, 0.8052, 0.0295], ["O", "1a", 0.5164, 0.0378, 0.1381], ["O", "1a", 0.5402, 0.5542, 0.1903], ["O", "1a", 0.5434, 0.2004, 0.3057], ["O", "1a", 0.5893, 0.1205, 0.7991], ["O", "1a", 0.6265, 0.2902, 0.925], ["O", "1a", 0.6256, 0.8415, 0.4226], ["O", "1a", 0.6985, 0.5753, 0.6103], ["O", "1a", 0.7523, 0.239, 0.4221], ["O", "1a", 0.8009, 0.0872, 0.6374], ["O", "1a", 0.8986, 0.3212, 0.0817], ["O", "1a", 0.9287, 0.6892, 0.2947]], "relaxed_in": "r²SCAN", "starting_structure": "a guess, made by putting other elements into another crystal's structure, and relaxing or resizing it with learned potentials"}, "values": {"electron_frohlich_coupling": 2.66, "electron_polaron_binding_meV": 166, "electron_polaron_mass_m_e": 1.2, "hole_frohlich_coupling": null, "hole_polaron_binding_meV": null, "hole_polaron_mass_m_e": null, "mean_longitudinal_polar_phonon_meV": 60}, "ground_state": {"method": "r²SCAN", "program": "dft", "energy_above_hull_meV_per_atom": 0, "magnetic_order": "none"}, "notes_on_the_results": {"notes": ["ε∞ is 3.62 and ε₀ is 15.0, and 1/ε∞ − 1/ε₀, as a mean over directions, is 0.209. The longitudinal polar modes that screen most lie between 27 and 90 meV. One mean stands for them only roughly.", "Electrons, at Γ: the conductivity mass is 0.67, and α uses ⟨√m⟩² = 0.68. Summed over the polar modes, α is 2.66, and with a mean phonon of 60 meV the length √(ħ/2mω) is 9.7 Å. The polaron is bound by 166 meV, and its mass is 1.2.", "Holes, at the zone-boundary point k = (0, 0.5, 0.5): the conductivity mass is 5.1, and α uses ⟨√m⟩² = 9.2. Summed over the polar modes, α is 9.77, and with a mean phonon of 60 meV the length √(ħ/2mω) is 2.6 Å. The polaron is bound by 783 meV, and its mass is 5000. With the band's anisotropy, the coupling is taken to add to the polaron's mass as α = 15.71 would in a round band. By direction and band, the masses run from about 1.8 to 70 or more, so one mass stands for them only roughly. The polaron's binding and mass are unsure, since so strongly coupled a carrier may well trap itself and hop, which a large polaron's model doesn't describe. None of these numbers for the holes counts as a value, since in r²SCAN another valley at the zone-boundary point k = (0.5, 0.5, 0), or a flat stretch of the band, lies within 0.05 eV of their edge, and the model leaves that out."]}, "run_times": {"this_property": ["r²SCAN DFPT Γ-point phonons, permittivity and Born charges with their ground state (38 atoms, 16 k-points, further k-points of its own for the field's response): 9.2 min on 16 vCPUs (Intel Xeon).", "r²SCAN single point with band energies, 5 runs (38 atoms, 16 k-points): from 25 s (bands at 44 k-points) to 3.7 min (bands at 189 k-points) on 16 vCPUs, summing to 9.1 min.", "Together these used 4.9 vCPU-hours."]}}